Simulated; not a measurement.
{"formula": "Ti7NbN8", "space_group": "Fm-3m", "property": "phonon-limited electrical resistivity", "method": {"name": "Harmonic phonons and their coupling to the electrons by linear response in r²SCAN, without spin–orbit coupling, and then the Boltzmann equation, whose result our own script scales to the converged plasma energy", "program": "dft", "known_error": "In our tests it gave 0.35 to 1.6 times the measured resistivities of 37 compounds, and typically 0.85 times."}, "notes": ["The resistivity is the ordered model's. Scattering by disorder is left out, and can far outweigh the phonons', so the disordered alloy's may be many times higher.", "The mesh of phonons stands for a supercell 12 Å wide. The electrons' smearing of 0.4 eV, with which the phonons were calculated, can hide a weak charge-density wave.", "In our tests on 20 superconductors, λ in r²SCAN was typically 1.5 times the value inferred from experiment."], "caution": "Some of these results are doubtful; see the notes after them.", "values": {"resistivity_300K_microohm_cm": 27, "resistivity_rise_300K_percent_per_K": 0.41, "resistivity_77K_microohm_cm": 2.8, "resistivity_of_8nm_wire_along_best_of_three_axes_300K_microohm_cm": 32, "current_weighted_mean_free_path_300K_nm": 2.6, "drude_lifetime_300K_fs": 3.7, "electronic_thermal_conductivity_by_wiedemann_franz_300K_W_per_m_K": 27, "plasma_energy_eV": 7.0, "root_mean_square_fermi_speed_1e6_m_per_s": 0.67, "states_of_both_spins_at_fermi_level_per_eV_per_atom": 0.4, "electron_phonon_coupling_lambda": 0.99, "transport_electron_phonon_coupling": 1.3, "phonon_energy_below_which_half_of_the_transport_coupling_lies_meV": 23, "phonon_energy_below_which_half_of_the_resistivity_at_77K_lies_meV": 20}, "structure": {"cell": {"a": 8.515}, "sites": [["Ti", "4a", 0, 0, 0], ["Ti", "24d", 0, 0.25, 0.25], ["Nb", "4b", 0.5, 0.5, 0.5], ["N", "8c", 0.25, 0.25, 0.25], ["N", "24e", 0.2461, 0, 0]], "relaxed_in": "r²SCAN", "starting_structure": "an ordered model of a disordered alloy, made by putting other elements into a structure from the Materials Project or the Crystallography Open Database and relaxing it with the learned potential PET-OMat"}, "ground_state": {"method": "r²SCAN", "program": "dft", "energy_above_hull_meV_per_atom": 27, "magnetic_order": "none"}, "notes_on_the_results": {"notes": ["In μΩ cm, the resistivity is 1207 times the transport coupling, λ_tr, over the square of the plasma energy in eV, times 0.88 for how fully 300 K excites the phonons, and times 0.97 for the rest: the current favours the states that scatter least, and the bands change within kT of the Fermi level. The rise with temperature and the value at 77 K are by Ziman's formula, which at 77 K lay 10 to 80% above the full Boltzmann equation in our tests.", "The mean free path is so short that a real crystal's resistivity would begin to saturate, below the value given. The wire is a square one along an edge of the cubic cell, whose walls scatter every electron diffusely. Wires in other directions may differ: in our two tests on cubic metals, they gave up to 7% more in NiAl, and about twice as much in ReO₃.", "The mean free path isn't scaled to the converged plasma energy, and its convergence with the mesh for the Fermi surface wasn't checked. With an eighth of the points on the mesh for the Fermi surface, the resistivity comes out 13% higher, and the wire's differs by under 1%. That is usually mostly the coarser mesh's own error, and no error bar. The full mesh's density of states is within 3% of the converged one. The phonons' own mesh wasn't refined."]}, "run_times": {"this_property": ["r²SCAN single point, 2 runs (16 atoms): 4 s (4×4×4 k-mesh) and 10 s (8×8×8 k-mesh) on 4 vCPUs (AMD EPYC).", "r²SCAN relaxation (16 atoms, 6×6×6 k-mesh, 2 steps): 8 s on 4 vCPUs (AMD EPYC).", "r²SCAN relaxation (16 atoms, 8×8×8 k-mesh, 4 steps): 13 s on 16 vCPUs (Intel Xeon).", "r²SCAN DFPT electron–phonon coupling with its ground state, Boltzmann resistivity and Eliashberg equations (16 atoms, 6×6×6 k-mesh, 2×2×2 q-mesh, 14×14×14 fine k- and q-mesh): 48 min on 60 vCPUs (Intel Xeon).", "Together these used 48 vCPU-hours."]}}